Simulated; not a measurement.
{"material": "amorphous B₅₈Ge₁₈Si₁₈Zn₆ oxide", "nominal_atomic_percent": {"B": 21.89, "Ge": 6.79, "O": 62.26, "Si": 6.79, "Zn": 2.26}, "how_its_cells_were_made": "The learned potential PET-MAD-S 1.6 cooled 6 melts of about 100 atoms (starting temperature 2900 to 3400 K) at 81 to 93 K/ps, with its pressure corrected to DFT's, to 45% of their starting temperature, and then to 300 K in a few ps. VASP, in r²SCAN+rVV10 without spin, then relaxed each glass's atoms and volume at 0 K. Springs kept the hot anions from pairing. So fast a quench leaves more disorder than a real glass has, and the composition may really crystallise or unmix.", "cell": "Number 6 of 6. One cell's values scatter about the glass's.", "atoms_in_the_cell": {"B": 22, "Ge": 7, "O": 63, "Si": 7, "Zn": 2}, "structure": {"method": "A learned potential's quench, last relaxed in r²SCAN+rVV10 by our DFT code.", "cubic_cell_side_angstrom": 11.076, "positions_angstrom": {"B": [[1.77, 4.08, 0.85], [9.58, 0.14, 2.88], [10.92, 1.57, 9.11], [9.67, 5.04, 3.67], [4.98, 5.84, 6.14], [7.09, 4.24, 10.5], [8.34, 7.82, 7.29], [6.24, 9.35, 3.13], [2.95, 10.69, 1.46], [1.54, 8.68, 1.39], [9.75, 9.72, 6.44], [5.06, 3.48, 2.01], [1.89, 1.82, 1.7], [7.2, 5.6, 7.09], [4.92, 0.2, 9.88], [3.25, 7.42, 6.84], [2.35, 4.37, 9.56], [0.74, 10.47, 9.55], [4.82, 0.89, 4.69], [2.98, 10.68, 8.49], [8.59, 2.45, 9.46], [5.32, 10.43, 1.07]], "Ge": [[2.38, 6.26, 2.57], [10.02, 8.13, 9.61], [1.06, 6.36, 8.0], [3.2, 10.02, 5.74], [8.48, 0.92, 7.21], [1.06, 5.03, 5.03], [7.43, 5.05, 1.9]], "O": [[5.07, 6.1, 4.82], [5.45, 10.39, 10.78], [4.25, 0.03, 1.62], [8.66, 0.83, 3.65], [1.85, 4.8, 10.76], [10.95, 4.61, 3.78], [4.1, 6.41, 2.37], [2.46, 3.97, 4.97], [9.4, 10.51, 7.48], [3.9, 6.23, 6.89], [5.84, 4.08, 9.96], [8.2, 4.83, 7.56], [3.68, 8.37, 5.97], [0.39, 9.35, 1.16], [2.1, 10.66, 9.53], [7.35, 0.45, 6.0], [0.35, 6.17, 6.37], [4.41, 3.61, 3.19], [7.83, 1.58, 8.67], [9.67, 8.06, 2.75], [9.01, 4.71, 2.5], [2.48, 10.62, 7.21], [2.21, 7.66, 7.72], [0.65, 1.76, 8.01], [9.1, 8.47, 6.27], [1.47, 2.74, 0.77], [6.74, 6.39, 2.77], [10.63, 10.0, 5.47], [6.42, 3.62, 1.97], [5.38, 8.4, 3.53], [0.24, 9.24, 9.24], [10.99, 0.44, 9.86], [1.96, 0.52, 1.29], [0.82, 1.31, 5.45], [1.98, 4.65, 2.05], [3.35, 3.44, 9.49], [9.34, 8.34, 0.1], [2.2, 2.11, 2.99], [4.34, 3.2, 0.87], [1.86, 4.87, 8.39], [5.96, 5.13, 6.78], [0.21, 3.8, 6.25], [9.55, 2.05, 6.45], [4.69, 10.7, 5.18], [1.49, 7.33, 1.54], [1.85, 6.45, 4.22], [9.2, 10.47, 1.81], [8.05, 3.29, 10.37], [4.31, 10.8, 8.74], [3.85, 1.79, 4.93], [5.98, 1.16, 3.98], [9.95, 2.48, 9.36], [10.9, 0.18, 3.26], [7.18, 9.8, 4.04], [2.74, 9.34, 1.43], [6.25, 9.85, 1.86], [1.97, 10.22, 4.5], [7.41, 6.98, 6.81], [9.08, 5.73, 4.72], [5.06, 1.53, 10.07], [7.39, 5.36, 0.18], [8.59, 8.06, 8.59], [10.85, 6.64, 9.14]], "Si": [[5.29, 6.79, 3.39], [0.57, 11.01, 4.66], [0.1, 2.23, 6.55], [4.66, 3.05, 10.35], [3.18, 2.93, 3.98], [9.9, 9.0, 1.5], [7.31, 0.32, 4.38]], "Zn": [[9.09, 7.62, 4.42], [9.69, 4.95, 6.5]]}}, "density": {"method": "The volume that VASP's r²SCAN+rVV10 gave after the learned potential's quench.", "known_error": "It was 4% from the measured density (root mean square) in 45 oxide glasses and dense films.", "g_per_cm3": 2.54}, "thermal_conductivity": {"method": "Calculated by the harmonic theory of Allen and Feldman, in r²SCAN+rVV10 without spin, by our plane-wave PAW DFT code. That relaxed the cell's atoms again at its volume, to 0.003 eV/Å, and found its force constants by perturbation theory, at 500 eV and Γ. They were interpolated to 4×4×4 wavevectors, with the long-ranged forces of the Born charges. A mode's diffusivity sums its couplings to the others by the heat flux, and we gave that sum's delta function a Gaussian's standard deviation of 1.7 meV, which is four spacings of the lower half of the modes. The modes have Bose–Einstein statistics, and the structure is frozen at every temperature. Anharmonicity, the long free paths of sound waves, any electrons' heat and a film's interfaces are left out.", "known_error": "It usually reads low, and it failed its check on films. For about 55 bulk oxide glasses at room temperature, it gave a median 0.8 of the measured value, and 0.65 to 1.1 for eight in ten. About a quarter of those were measured as diffusivities, which we multiplied by our own heat capacities. For 19 oxide and nitride films the median was 0.8 too, but that range was 0.5 to 1.6, and it predicted the changes between one laboratory's films no better than assuming none. In–Zn and In–Ga–Zn oxides read 0.45 to 0.75, and no oxide of Hf or Zr could be checked. Other temperatures are nearly unchecked, and the cold values can be much lower still, as Si₃N₄'s was at 100 K.", "at_300_k_w_per_m_k": 0.48, "along_x_y_and_z_at_300_k_w_per_m_k": [0.512, 0.453, 0.476], "by_temperature_w_per_m_k": {"100 K": 0.278, "150 K": 0.353, "200 K": 0.406, "250 K": 0.447, "300 K": 0.48, "400 K": 0.534, "500 K": 0.575, "600 K": 0.606}}, "dielectric_response": {"method": "Perturbation theory in r²SCAN+rVV10 by our DFT code, on a shifted 2×2×2 mesh, with the ions' part from the harmonic modes at Γ. One soft mode can dominate that part in a cell.", "known_error": "These weren't themselves checked against measurements. In 356 oxide cells both constants were a median 2% above those of a method in VASP, whose static constant erred by about 25% against measured oxides. That one was 1.6 to 1.8 times too high for five of nine films with much La or Zr, and only 0.4 to 0.6 of the four highest measured constants, those of Nb₂O₅, SrTa₂O₆, LaLuO₃ and a bismuth borate.", "electronic_dielectric_constant": 2.32, "static_dielectric_constant": 4.39, "mean_born_charges_e": {"B": 2.24, "Ge": 3.29, "O": -1.57, "Si": 3.29, "Zn": 1.91}}, "run_times": ["r²SCAN+rVV10 relaxation, perturbation theory with a field and Allen–Feldman sums in our DFT code (101 atoms): 450 s on 16 vCPUs (AMD EPYC)."]}